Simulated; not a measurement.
{"material": "amorphous Sc₀.₈La₀.₂O₁.₅ on GaN", "family": "amorphous insulators on GaN and silicon carbide", "design": {"channel": "GaN", "host": "Sc", "guest": "La", "share": 0.2, "nitrogen": 0}, "what": "one periodic stack of amorphous Sc₀.₈La₀.₂O₁.₅ and GaN(0001), with two interfaces", "formula": "Ga120La9Sc35H18N120O75", "method": "Quenched from the melt with the learned potential PET-MAD, and partly relaxed in r²SCAN with the channel's inner planes held. The barriers use this stack's line-up, HSE06 edges for the channel, and dielectric-dependent PBE0 edges for the vibrating glass. The channel is two mirrored halves, whose backs are capped with hydrogen and face each other across a gap.", "check_against_measurements": {"summary": "Barriers for holes were compared with 18 photoemission values from three groups, mostly of simple oxides on GaN. A change of insulator within one group's values was 0.63 eV off, against 1.03 eV for predicting no change, but among the metal oxides alone it was hardly better than predicting no change. Barriers for electrons failed the same check (1.6 eV off, no better than no change), and oxynitrides, the interface's own dipole and the other properties are unchecked.", "properties": {"barrier for holes": {"bar": "missed, with an error in a change of 0.63 eV, where 0.5 was allowed and predicting no change gives 1.03", "least_change_taken_as_resolved": "0.65 eV"}}, "failed": {"barrier for electrons": "an error in a change of 1.63 eV, against a bar of 0.50 and 1.60 for predicting no change"}}, "known_limit": "Against 12 measured cases on GaN and SiC, ten of this method's conduction edges were within about 0.8 eV, as often high as low. MgO's was about 3 eV too low, and that of an oxide of Al and Ti 1.5 eV too high. So a change in the barrier for electrons between insulators was no better than predicting none.", "caveats": ["By our own rule, a cell is partly crystallised if its cations' strongest Bragg peak is over half a perfect crystal's. Glassy ones have 0.15 to 0.4 of it, and some lie between.", "The hybrid's gaps of these glasses can miss those of real films by about 2 eV either way. Silica's is 9.9 eV against a measured 8.9 (Afanas'ev and Stesmans, 2000), and MgO's barriers on GaN are 2.3 eV for holes and 0.1 for electrons, against a measured 1.2 and 2.8 (Supardan and colleagues, 2019)."], "quench_ps": 13.8, "partly_crystallised": false, "strongest_bragg_peak_of_the_cations": 0.387, "barriers_ev": {"electrons": 1.55, "holes": 1.13}, "r2scan_gap_at_one_k_point_ev": 2.226, "largest_force_left_ev_angstrom": 0.096, "structure_from_learned_potential": {"lattice_angstrom": [[9.567, 5.524, 0.0], [-9.567, 5.524, 0.0], [0.0, 0.0, 47.249]], "sites_fractional": [["Ga", 0.0006, 0.5022, 0.5925], ["Ga", 0.1654, 0.8361, 0.5951], ["Ga", 0.9998, 0.0015, 0.5941], ["Ga", 0.1635, 0.333, 0.5935], ["Ga", 0.3311, 0.6695, 0.5926], ["Ga", 0.333, 0.168, 0.5938], ["Ga", 0.496, 0.5003, 0.5916], ["Ga", 0.6679, 0.8319, 0.5941], ["Ga", 0.4993, 0.9985, 0.5943], ["Ga", 0.6631, 0.3314, 0.591], ["Ga", 0.8268, 0.6606, 0.5955], ["Ga", 0.8307, 0.1661, 0.5947], ["N", 0.1651, 0.6712, 0.5797], ["N", 0.3326, 0.9994, 0.5807], ["N", 0.1657, 0.167, 0.5804], ["N", 0.3277, 0.5001, 0.5795], ["N", 0.5015, 0.8334, 0.5805], ["N", 0.4962, 0.3334, 0.5792], ["N", 0.6657, 0.6661, 0.5798], ["N", 0.8339, 0.0011, 0.5805], ["N", 0.6654, 0.164, 0.5797], ["N", 0.8322, 0.5001, 0.58], ["N", 0.9956, 0.8311, 0.5818], ["N", 0.9969, 0.3328, 0.5804], ["Ga", 0.1666, 0.6678, 0.5387], ["Ga", 0.3333, 0.9996, 0.5393], ["Ga", 0.1666, 0.1666, 0.539], ["Ga", 0.3322, 0.4999, 0.5385], ["Ga", 0.5007, 0.8336, 0.5391], ["Ga", 0.499, 0.333, 0.5383], ["Ga", 0.6673, 0.6671, 0.5388], ["Ga", 0.8336, 0.0003, 0.5392], ["Ga", 0.6667, 0.1657, 0.5387], ["Ga", 0.8335, 0.5008, 0.5387], ["Ga", 0.9994, 0.8327, 0.5397], ["Ga", 0.9993, 0.3328, 0.539], ["N", 0.0, 0.5, 0.5253], ["N", 0.1667, 0.8333, 0.5253], ["N", 0.0, 0.0, 0.5253], ["N", 0.1667, 0.3333, 0.5253], ["N", 0.3333, 0.6667, 0.5253], ["N", 0.3333, 0.1667, 0.5253], ["N", 0.5, 0.5, 0.5253], ["N", 0.6667, 0.8333, 0.5253], ["N", 0.5, 0.0, 0.5253], ["N", 0.6667, 0.3333, 0.5253], ["N", 0.8333, 0.6667, 0.5253], ["N", 0.8333, 0.1667, 0.5253], ["Ga", 0.0, 0.5, 0.4839], ["Ga", 0.1667, 0.8333, 0.4839], ["Ga", 0.0, 0.0, 0.4839], ["Ga", 0.1667, 0.3333, 0.4839], ["Ga", 0.3333, 0.6667, 0.4839], ["Ga", 0.3333, 0.1667, 0.4839], ["Ga", 0.5, 0.5, 0.4839], ["Ga", 0.6667, 0.8333, 0.4839], ["Ga", 0.5, 0.0, 0.4839], ["Ga", 0.6667, 0.3333, 0.4839], ["Ga", 0.8333, 0.6667, 0.4839], ["Ga", 0.8333, 0.1667, 0.4839], ["N", 0.1667, 0.6667, 0.4703], ["N", 0.3333, 1.0, 0.4703], ["N", 0.1667, 0.1667, 0.4703], ["N", 0.3333, 0.5, 0.4703], ["N", 0.5, 0.8333, 0.4703], ["N", 0.5, 0.3333, 0.4703], ["N", 0.6667, 0.6667, 0.4703], ["N", 0.8333, 1.0, 0.4703], ["N", 0.6667, 0.1667, 0.4703], ["N", 0.8333, 0.5, 0.4703], ["N", 0.0, 0.8333, 0.4703], ["N", 1.0, 0.3333, 0.4703], ["Ga", 0.1667, 0.6667, 0.4289], ["Ga", 0.3333, 1.0, 0.4289], ["Ga", 0.1667, 0.1667, 0.4289], ["Ga", 0.3333, 0.5, 0.4289], ["Ga", 0.5, 0.8333, 0.4289], ["Ga", 0.5, 0.3333, 0.4289], ["Ga", 0.6667, 0.6667, 0.4289], ["Ga", 0.8333, 1.0, 0.4289], ["Ga", 0.6667, 0.1667, 0.4289], ["Ga", 0.8333, 0.5, 0.4289], ["Ga", 0.0, 0.8333, 0.4289], ["Ga", 1.0, 0.3333, 0.4289], ["N", 0.0, 0.5, 0.4154], ["N", 0.1667, 0.8333, 0.4154], ["N", 0.0, 0.0, 0.4154], ["N", 0.1667, 0.3333, 0.4154], ["N", 0.3333, 0.6667, 0.4154], ["N", 0.3333, 0.1667, 0.4154], ["N", 0.5, 0.5, 0.4154], ["N", 0.6667, 0.8333, 0.4154], ["N", 0.5, 0.0, 0.4154], ["N", 0.6667, 0.3333, 0.4154], ["N", 0.8333, 0.6667, 0.4154], ["N", 0.8333, 0.1667, 0.4154], ["Ga", 0.0, 0.5, 0.374], ["Ga", 0.1667, 0.8333, 0.374], ["Ga", 0.0, 0.0, 0.374], ["Ga", 0.1667, 0.3333, 0.374], ["Ga", 0.3333, 0.6667, 0.374], ["Ga", 0.3333, 0.1667, 0.374], ["Ga", 0.5, 0.5, 0.374], ["Ga", 0.6667, 0.8333, 0.374], ["Ga", 0.5, 0.0, 0.374], ["Ga", 0.6667, 0.3333, 0.374], ["Ga", 0.8333, 0.6667, 0.374], ["Ga", 0.8333, 0.1667, 0.374], ["N", 0.1667, 0.6667, 0.3604], ["N", 0.3333, 1.0, 0.3604], ["N", 0.1667, 0.1667, 0.3604], ["N", 0.3333, 0.5, 0.3604], ["N", 0.5, 0.8333, 0.3604], ["N", 0.5, 0.3333, 0.3604], ["N", 0.6667, 0.6667, 0.3604], ["N", 0.8333, 1.0, 0.3604], ["N", 0.6667, 0.1667, 0.3604], ["N", 0.8333, 0.5, 0.3604], ["N", 0.0, 0.8333, 0.3604], ["N", 1.0, 0.3333, 0.3604], ["H", 0.3333, 1.0, 0.3388], ["H", 0.1667, 0.1667, 0.3388], ["H", 0.3333, 0.5, 0.3388], ["H", 0.5, 0.8333, 0.3388], ["H", 0.6667, 0.6667, 0.3388], ["H", 0.6667, 0.1667, 0.3388], ["H", 0.8333, 0.5, 0.3388], ["H", 0.0, 0.8333, 0.3388], ["H", 1.0, 0.3333, 0.3388], ["Ga", 0.0046, 0.5, 0.9993], ["Ga", 0.1674, 0.8325, 0.0072], ["Ga", 0.0011, 0.0014, 0.9994], ["Ga", 0.1665, 0.3325, 0.0011], ["Ga", 0.338, 0.6717, 0.001], ["Ga", 0.3347, 0.167, 0.9998], ["Ga", 0.4986, 0.4982, 0.001], ["Ga", 0.6694, 0.8317, 0.9997], ["Ga", 0.5039, 0.9981, 0.0009], ["Ga", 0.6709, 0.3351, 0.0009], ["Ga", 0.8331, 0.6632, 0.9982], ["Ga", 0.8333, 0.1667, 0.9993], ["N", 0.1697, 0.667, 0.0143], ["N", 0.3354, 0.9996, 0.0139], ["N", 0.1689, 0.1657, 0.0138], ["N", 0.3337, 0.5024, 0.0142], ["N", 0.5049, 0.8342, 0.0143], ["N", 0.5014, 0.3328, 0.0136], ["N", 0.6689, 0.665, 0.0133], ["N", 0.8339, 0.9985, 0.0138], ["N", 0.6666, 0.1666, 0.0141], ["N", 0.8375, 0.5016, 0.0135], ["N", 0.9986, 0.8311, 0.0128], ["N", 0.0001, 0.3331, 0.0137], ["Ga", 0.1668, 0.6647, 0.0559], ["Ga", 0.3354, 0.0018, 0.0558], ["Ga", 0.1669, 0.1665, 0.0549], ["Ga", 0.3335, 0.5001, 0.0552], ["Ga", 0.5013, 0.8335, 0.0553], ["Ga", 0.5005, 0.3335, 0.055], ["Ga", 0.6672, 0.6668, 0.0547], ["Ga", 0.8331, 0.0, 0.0547], ["Ga", 0.6675, 0.167, 0.055], ["Ga", 0.834, 0.5005, 0.0547], ["Ga", 0.9975, 0.833, 0.0553], ["Ga", 0.9995, 0.3329, 0.0548], ["N", 0.0, 0.5, 0.0685], ["N", 0.1667, 0.8333, 0.0685], ["N", 0.0, 0.0, 0.0685], ["N", 0.1667, 0.3333, 0.0685], ["N", 0.3333, 0.6667, 0.0685], ["N", 0.3333, 0.1667, 0.0685], ["N", 0.5, 0.5, 0.0685], ["N", 0.6667, 0.8333, 0.0685], ["N", 0.5, 0.0, 0.0685], ["N", 0.6667, 0.3333, 0.0685], ["N", 0.8333, 0.6667, 0.0685], ["N", 0.8333, 0.1667, 0.0685], ["Ga", 0.0, 0.5, 0.1099], ["Ga", 0.1667, 0.8333, 0.1099], ["Ga", 0.0, 0.0, 0.1099], ["Ga", 0.1667, 0.3333, 0.1099], ["Ga", 0.3333, 0.6667, 0.1099], ["Ga", 0.3333, 0.1667, 0.1099], ["Ga", 0.5, 0.5, 0.1099], ["Ga", 0.6667, 0.8333, 0.1099], ["Ga", 0.5, 0.0, 0.1099], ["Ga", 0.6667, 0.3333, 0.1099], ["Ga", 0.8333, 0.6667, 0.1099], ["Ga", 0.8333, 0.1667, 0.1099], ["N", 0.1667, 0.6667, 0.1235], ["N", 0.3333, 1.0, 0.1235], ["N", 0.1667, 0.1667, 0.1235], ["N", 0.3333, 0.5, 0.1235], ["N", 0.5, 0.8333, 0.1235], ["N", 0.5, 0.3333, 0.1235], ["N", 0.6667, 0.6667, 0.1235], ["N", 0.8333, 1.0, 0.1235], ["N", 0.6667, 0.1667, 0.1235], ["N", 0.8333, 0.5, 0.1235], ["N", 0.0, 0.8333, 0.1235], ["N", 1.0, 0.3333, 0.1235], ["Ga", 0.1667, 0.6667, 0.1649], ["Ga", 0.3333, 1.0, 0.1649], ["Ga", 0.1667, 0.1667, 0.1649], ["Ga", 0.3333, 0.5, 0.1649], ["Ga", 0.5, 0.8333, 0.1649], ["Ga", 0.5, 0.3333, 0.1649], ["Ga", 0.6667, 0.6667, 0.1649], ["Ga", 0.8333, 1.0, 0.1649], ["Ga", 0.6667, 0.1667, 0.1649], ["Ga", 0.8333, 0.5, 0.1649], ["Ga", 0.0, 0.8333, 0.1649], ["Ga", 1.0, 0.3333, 0.1649], ["N", 0.0, 0.5, 0.1784], ["N", 0.1667, 0.8333, 0.1784], ["N", 0.0, 0.0, 0.1784], ["N", 0.1667, 0.3333, 0.1784], ["N", 0.3333, 0.6667, 0.1784], ["N", 0.3333, 0.1667, 0.1784], ["N", 0.5, 0.5, 0.1784], ["N", 0.6667, 0.8333, 0.1784], ["N", 0.5, 0.0, 0.1784], ["N", 0.6667, 0.3333, 0.1784], ["N", 0.8333, 0.6667, 0.1784], ["N", 0.8333, 0.1667, 0.1784], ["Ga", 0.0, 0.5, 0.2199], ["Ga", 0.1667, 0.8333, 0.2199], ["Ga", 0.0, 0.0, 0.2199], ["Ga", 0.1667, 0.3333, 0.2199], ["Ga", 0.3333, 0.6667, 0.2199], ["Ga", 0.3333, 0.1667, 0.2199], ["Ga", 0.5, 0.5, 0.2199], ["Ga", 0.6667, 0.8333, 0.2199], ["Ga", 0.5, 0.0, 0.2199], ["Ga", 0.6667, 0.3333, 0.2199], ["Ga", 0.8333, 0.6667, 0.2199], ["Ga", 0.8333, 0.1667, 0.2199], ["N", 0.1667, 0.6667, 0.2334], ["N", 0.3333, 1.0, 0.2334], ["N", 0.1667, 0.1667, 0.2334], ["N", 0.3333, 0.5, 0.2334], ["N", 0.5, 0.8333, 0.2334], ["N", 0.5, 0.3333, 0.2334], ["N", 0.6667, 0.6667, 0.2334], ["N", 0.8333, 1.0, 0.2334], ["N", 0.6667, 0.1667, 0.2334], ["N", 0.8333, 0.5, 0.2334], ["N", 0.0, 0.8333, 0.2334], ["N", 1.0, 0.3333, 0.2334], ["H", 0.3333, 1.0, 0.255], ["H", 0.1667, 0.1667, 0.255], ["H", 0.3333, 0.5, 0.255], ["H", 0.5, 0.8333, 0.255], ["H", 0.6667, 0.6667, 0.255], ["H", 0.6667, 0.1667, 0.255], ["H", 0.8333, 0.5, 0.255], ["H", 0.0, 0.8333, 0.255], ["H", 1.0, 0.3333, 0.255], ["O", 0.1559, 0.9644, 0.8023], ["O", 0.269, 0.3466, 0.8143], ["O", 0.6666, 0.8213, 0.96], ["O", 0.0112, 0.0095, 0.6343], ["O", 0.0095, 0.8709, 0.6873], ["O", 0.2353, 0.9133, 0.8569], ["O", 0.0534, 0.6058, 0.747], ["O", 0.4988, 0.9914, 0.9617], ["O", 0.5233, 0.1447, 0.9045], ["Sc", 0.5604, 0.8018, 0.8779], ["La", 0.2739, 0.1649, 0.8454], ["O", 0.2365, 0.5873, 0.6835], ["Sc", 0.4768, 0.489, 0.8166], ["O", 0.7446, 0.258, 0.7905], ["O", 0.969, 0.1621, 0.7898], ["La", 0.1856, 0.1844, 0.9305], ["O", 0.348, 0.0659, 0.6838], ["Sc", 0.6141, 0.1125, 0.8225], ["Sc", 0.1536, 0.6713, 0.6538], ["O", 0.0084, 0.5174, 0.6317], ["O", 0.3121, 0.6665, 0.6315], ["O", 0.9762, 0.1034, 0.911], ["La", 0.3713, 0.2873, 0.7062], ["Sc", 0.7828, 0.1103, 0.7693], ["Sc", 0.033, 0.0206, 0.7173], ["O", 0.8165, 0.6424, 0.9588], ["O", 0.428, 0.1724, 0.7405], ["O", 0.4363, 0.0731, 0.7916], ["O", 0.1434, 0.1553, 0.6854], ["Sc", 0.8528, 0.4896, 0.9416], ["O", 0.7508, 0.2208, 0.8513], ["Sc", 0.8086, 0.1466, 0.7089], ["O", 0.2334, 0.4841, 0.7384], ["Sc", 0.6552, 0.9753, 0.6562], ["Sc", 0.9896, 0.7294, 0.7214], ["O", 0.5573, 0.8443, 0.6956], ["O", 0.6247, 0.682, 0.7985], ["O", 0.0006, 0.0049, 0.9612], ["Sc", 0.4059, 0.6466, 0.7119], ["O", 0.1864, 0.3448, 0.9628], ["O", 0.7514, 0.4619, 0.7554], ["O", 0.1584, 0.3323, 0.6333], ["Sc", 0.6088, 0.5288, 0.6605], ["O", 0.5232, 0.4053, 0.7828], ["O", 0.3507, 0.6922, 0.9619], ["Sc", 0.1093, 0.3062, 0.761], ["O", 0.5028, 0.9174, 0.8459], ["O", 0.68, 0.3338, 0.9615], ["O", 0.6791, 0.975, 0.7996], ["Sc", 0.6456, 0.6273, 0.938], ["O", 0.6918, 0.8434, 0.6331], ["La", 0.6588, 0.3436, 0.8755], ["O", 0.3512, 0.7645, 0.7371], ["O", 0.8513, 0.0187, 0.7361], ["Sc", 0.0792, 0.3115, 0.8223], ["O", 0.9392, 0.307, 0.742], ["Sc", 0.5294, 0.7907, 0.8167], ["Sc", 0.1776, 0.0091, 0.6583], ["Sc", 0.849, 0.8287, 0.6553], ["O", 0.8331, 0.1617, 0.6342], ["O", 0.3199, 0.2615, 0.8887], ["O", 0.8399, 0.0068, 0.6813], ["O", 0.3335, 0.1535, 0.6328], ["Sc", 0.5008, 0.1649, 0.6534], ["O", 0.5144, 0.4127, 0.8499], ["Sc", 0.4413, 0.4757, 0.8848], ["O", 0.6799, 0.9509, 0.9087], ["O", 0.8969, 0.471, 0.9018], ["O", 0.3928, 0.8148, 0.8997], ["O", 0.7345, 0.886, 0.8503], ["Sc", 0.5828, 0.269, 0.7685], ["O", 0.2489, 0.4541, 0.9062], ["Sc", 0.9051, 0.4319, 0.769], ["O", 0.4603, 0.6308, 0.8503], ["Sc", 0.2979, 0.91, 0.8166], ["O", 0.1407, 0.9198, 0.7367], ["O", 0.7204, 0.6979, 0.6845], ["O", 0.0875, 0.4486, 0.7895], ["Sc", 0.0028, 0.1775, 0.6566], ["O", 0.6597, 0.1179, 0.7395], ["La", 0.8617, 0.1197, 0.8745], ["O", 0.4766, 0.5068, 0.63], ["La", 0.8861, 0.9369, 0.8127], ["O", 0.0176, 0.5255, 0.9613], ["La", 0.1268, 0.5502, 0.8871], ["O", 0.3479, 0.1565, 0.9611], ["O", 0.7993, 0.6461, 0.6348], ["Sc", 0.0767, 0.4847, 0.7109], ["O", 0.173, 0.176, 0.7458], ["Sc", 0.233, 0.6372, 0.7669], ["O", 0.6502, 0.3227, 0.6294], ["O", 0.6578, 0.1365, 0.6814], ["La", 0.451, 0.9828, 0.717], ["Sc", 0.6649, 0.5948, 0.7623], ["O", 0.5784, 0.3548, 0.68], ["O", 0.4802, 0.1455, 0.8469], ["Sc", 0.7168, 0.8152, 0.7154], ["Sc", 0.3255, 0.5204, 0.9443], ["O", 0.9969, 0.5926, 0.6899], ["O", 0.162, 0.8399, 0.6353], ["O", 0.968, 0.3073, 0.6862], ["O", 0.6139, 0.4915, 0.9067], ["Sc", 0.4149, 0.9812, 0.8769], ["O", 0.0262, 0.1133, 0.8418], ["O", 0.5138, 0.0044, 0.6336], ["O", 0.05, 0.3771, 0.8585], ["O", 0.8214, 0.151, 0.9615], ["O", 0.5126, 0.6624, 0.9131], ["Sc", 0.8363, 0.0087, 0.9419], ["Sc", 0.2506, 0.0609, 0.7657], ["Sc", 0.3158, 0.5059, 0.6504], ["O", 0.4255, 0.5008, 0.6846], ["O", 0.4859, 0.5017, 0.9619], ["O", 0.3347, 0.7539, 0.8013], ["Sc", 0.5065, 0.8453, 0.9363], ["La", 0.8237, 0.3862, 0.6613], ["O", 0.8418, 0.7554, 0.7411], ["Sc", 0.5178, 0.165, 0.9449], ["O", 0.5603, 0.6505, 0.7363]]}, "structure_after_r2scan": {"lattice_angstrom": [[9.567, 5.524, 0.0], [-9.567, 5.524, 0.0], [0.0, 0.0, 47.249]], "sites_fractional": [["Ga", 0.9997, 0.5015, 0.5926], ["Ga", 0.1651, 0.8356, 0.5951], ["Ga", 0.9996, 0.0013, 0.5941], ["Ga", 0.1633, 0.3326, 0.5934], ["Ga", 0.3307, 0.6691, 0.5925], ["Ga", 0.3328, 0.1674, 0.5937], ["Ga", 0.4959, 0.5003, 0.5917], ["Ga", 0.668, 0.832, 0.5941], ["Ga", 0.4994, 0.9984, 0.5942], ["Ga", 0.6634, 0.3312, 0.591], ["Ga", 0.8263, 0.6603, 0.5955], ["Ga", 0.8305, 0.1656, 0.5946], ["N", 0.1644, 0.6706, 0.5797], ["N", 0.3324, 0.999, 0.5806], ["N", 0.1657, 0.1668, 0.5804], ["N", 0.3276, 0.4999, 0.5795], ["N", 0.5013, 0.8331, 0.5805], ["N", 0.4963, 0.3333, 0.5793], ["N", 0.6655, 0.666, 0.5798], ["N", 0.8339, 0.0009, 0.5804], ["N", 0.6654, 0.1638, 0.5796], ["N", 0.8319, 0.5002, 0.5799], ["N", 0.9954, 0.8309, 0.5818], ["N", 0.9969, 0.3326, 0.5804], ["Ga", 0.1664, 0.6678, 0.5388], ["Ga", 0.3333, 0.9995, 0.5393], ["Ga", 0.1666, 0.1667, 0.5391], ["Ga", 0.3322, 0.4999, 0.5386], ["Ga", 0.5007, 0.8337, 0.5391], ["Ga", 0.499, 0.333, 0.5384], ["Ga", 0.6673, 0.6672, 0.5389], ["Ga", 0.8336, 0.0004, 0.5392], ["Ga", 0.6668, 0.1657, 0.5388], ["Ga", 0.8335, 0.5009, 0.5388], ["Ga", 0.9992, 0.8327, 0.5398], ["Ga", 0.9993, 0.3328, 0.5391], ["N", 0.0, 0.5, 0.5253], ["N", 0.1667, 0.8333, 0.5253], ["N", 0.0, 0.0, 0.5253], ["N", 0.1667, 0.3333, 0.5253], ["N", 0.3333, 0.6667, 0.5253], ["N", 0.3333, 0.1667, 0.5253], ["N", 0.5, 0.5, 0.5253], ["N", 0.6667, 0.8333, 0.5253], ["N", 0.5, 0.0, 0.5253], ["N", 0.6667, 0.3333, 0.5253], ["N", 0.8333, 0.6667, 0.5253], ["N", 0.8333, 0.1667, 0.5253], ["Ga", 0.0, 0.5, 0.4839], ["Ga", 0.1667, 0.8333, 0.4839], ["Ga", 0.0, 0.0, 0.4839], ["Ga", 0.1667, 0.3333, 0.4839], ["Ga", 0.3333, 0.6667, 0.4839], ["Ga", 0.3333, 0.1667, 0.4839], ["Ga", 0.5, 0.5, 0.4839], ["Ga", 0.6667, 0.8333, 0.4839], ["Ga", 0.5, 0.0, 0.4839], ["Ga", 0.6667, 0.3333, 0.4839], ["Ga", 0.8333, 0.6667, 0.4839], ["Ga", 0.8333, 0.1667, 0.4839], ["N", 0.1667, 0.6667, 0.4703], ["N", 0.3333, 1.0, 0.4703], ["N", 0.1667, 0.1667, 0.4703], ["N", 0.3333, 0.5, 0.4703], ["N", 0.5, 0.8333, 0.4703], ["N", 0.5, 0.3333, 0.4703], ["N", 0.6667, 0.6667, 0.4703], ["N", 0.8333, 1.0, 0.4703], ["N", 0.6667, 0.1667, 0.4703], ["N", 0.8333, 0.5, 0.4703], ["N", 0.0, 0.8333, 0.4703], ["N", 1.0, 0.3333, 0.4703], ["Ga", 0.1667, 0.6667, 0.4289], ["Ga", 0.3333, 1.0, 0.4289], ["Ga", 0.1667, 0.1667, 0.4289], ["Ga", 0.3333, 0.5, 0.4289], ["Ga", 0.5, 0.8333, 0.4289], ["Ga", 0.5, 0.3333, 0.4289], ["Ga", 0.6667, 0.6667, 0.4289], ["Ga", 0.8333, 1.0, 0.4289], ["Ga", 0.6667, 0.1667, 0.4289], ["Ga", 0.8333, 0.5, 0.4289], ["Ga", 0.0, 0.8333, 0.4289], ["Ga", 1.0, 0.3333, 0.4289], ["N", 0.0, 0.5, 0.4154], ["N", 0.1667, 0.8333, 0.4154], ["N", 0.0, 0.0, 0.4154], ["N", 0.1667, 0.3333, 0.4154], ["N", 0.3333, 0.6667, 0.4154], ["N", 0.3333, 0.1667, 0.4154], ["N", 0.5, 0.5, 0.4154], ["N", 0.6667, 0.8333, 0.4154], ["N", 0.5, 0.0, 0.4154], ["N", 0.6667, 0.3333, 0.4154], ["N", 0.8333, 0.6667, 0.4154], ["N", 0.8333, 0.1667, 0.4154], ["Ga", 0.0, 0.5, 0.374], ["Ga", 0.1667, 0.8333, 0.374], ["Ga", 0.0, 0.0, 0.374], ["Ga", 0.1667, 0.3333, 0.374], ["Ga", 0.3333, 0.6667, 0.374], ["Ga", 0.3333, 0.1667, 0.374], ["Ga", 0.5, 0.5, 0.374], ["Ga", 0.6667, 0.8333, 0.374], ["Ga", 0.5, 0.0, 0.374], ["Ga", 0.6667, 0.3333, 0.374], ["Ga", 0.8333, 0.6667, 0.374], ["Ga", 0.8333, 0.1667, 0.374], ["N", 0.1667, 0.6667, 0.3604], ["N", 0.3333, 1.0, 0.3604], ["N", 0.1667, 0.1667, 0.3604], ["N", 0.3333, 0.5, 0.3604], ["N", 0.5, 0.8333, 0.3604], ["N", 0.5, 0.3333, 0.3604], ["N", 0.6667, 0.6667, 0.3604], ["N", 0.8333, 1.0, 0.3604], ["N", 0.6667, 0.1667, 0.3604], ["N", 0.8333, 0.5, 0.3604], ["N", 0.0, 0.8333, 0.3604], ["N", 1.0, 0.3333, 0.3604], ["H", 0.3333, 1.0, 0.3388], ["H", 0.1667, 0.1667, 0.3388], ["H", 0.3333, 0.5, 0.3388], ["H", 0.5, 0.8333, 0.3388], ["H", 0.6667, 0.6667, 0.3388], ["H", 0.6667, 0.1667, 0.3388], ["H", 0.8333, 0.5, 0.3388], ["H", 0.0, 0.8333, 0.3388], ["H", 1.0, 0.3333, 0.3388], ["Ga", 0.0054, 0.5005, 0.9989], ["Ga", 0.1679, 0.8332, 0.0067], ["Ga", 0.0018, 0.0023, 0.999], ["Ga", 0.1674, 0.3331, 0.0009], ["Ga", 0.3386, 0.6725, 0.0007], ["Ga", 0.3347, 0.1669, 0.9995], ["Ga", 0.5003, 0.4991, 0.001], ["Ga", 0.6702, 0.8326, 0.9994], ["Ga", 0.5042, 0.9984, 0.0007], ["Ga", 0.6709, 0.3354, 0.0007], ["Ga", 0.8339, 0.6641, 0.9981], ["Ga", 0.8337, 0.1679, 0.9992], ["N", 0.1702, 0.6676, 0.0141], ["N", 0.336, 0.0, 0.0138], ["N", 0.1695, 0.1662, 0.0137], ["N", 0.3351, 0.5033, 0.0141], ["N", 0.5057, 0.8348, 0.0142], ["N", 0.5015, 0.3329, 0.0136], ["N", 0.67, 0.6662, 0.0133], ["N", 0.8347, 0.9996, 0.0136], ["N", 0.6668, 0.1672, 0.014], ["N", 0.8382, 0.502, 0.0134], ["N", 0.9994, 0.8321, 0.0127], ["N", 0.0011, 0.334, 0.0136], ["Ga", 0.1668, 0.6648, 0.0557], ["Ga", 0.3355, 0.0019, 0.0556], ["Ga", 0.1669, 0.1666, 0.0547], ["Ga", 0.3335, 0.5002, 0.055], ["Ga", 0.5014, 0.8337, 0.0551], ["Ga", 0.5004, 0.3334, 0.0548], ["Ga", 0.6673, 0.667, 0.0545], ["Ga", 0.8331, 0.0001, 0.0545], ["Ga", 0.6674, 0.1671, 0.0549], ["Ga", 0.834, 0.5005, 0.0545], ["Ga", 0.9976, 0.8331, 0.0551], ["Ga", 0.9996, 0.333, 0.0546], ["N", 0.0, 0.5, 0.0685], ["N", 0.1667, 0.8333, 0.0685], ["N", 0.0, 0.0, 0.0685], ["N", 0.1667, 0.3333, 0.0685], ["N", 0.3333, 0.6667, 0.0685], ["N", 0.3333, 0.1667, 0.0685], ["N", 0.5, 0.5, 0.0685], ["N", 0.6667, 0.8333, 0.0685], ["N", 0.5, 0.0, 0.0685], ["N", 0.6667, 0.3333, 0.0685], ["N", 0.8333, 0.6667, 0.0685], ["N", 0.8333, 0.1667, 0.0685], ["Ga", 0.0, 0.5, 0.1099], ["Ga", 0.1667, 0.8333, 0.1099], ["Ga", 0.0, 0.0, 0.1099], ["Ga", 0.1667, 0.3333, 0.1099], ["Ga", 0.3333, 0.6667, 0.1099], ["Ga", 0.3333, 0.1667, 0.1099], ["Ga", 0.5, 0.5, 0.1099], ["Ga", 0.6667, 0.8333, 0.1099], ["Ga", 0.5, 0.0, 0.1099], ["Ga", 0.6667, 0.3333, 0.1099], ["Ga", 0.8333, 0.6667, 0.1099], ["Ga", 0.8333, 0.1667, 0.1099], ["N", 0.1667, 0.6667, 0.1235], ["N", 0.3333, 1.0, 0.1235], ["N", 0.1667, 0.1667, 0.1235], ["N", 0.3333, 0.5, 0.1235], ["N", 0.5, 0.8333, 0.1235], ["N", 0.5, 0.3333, 0.1235], ["N", 0.6667, 0.6667, 0.1235], ["N", 0.8333, 1.0, 0.1235], ["N", 0.6667, 0.1667, 0.1235], ["N", 0.8333, 0.5, 0.1235], ["N", 0.0, 0.8333, 0.1235], ["N", 1.0, 0.3333, 0.1235], ["Ga", 0.1667, 0.6667, 0.1649], ["Ga", 0.3333, 1.0, 0.1649], ["Ga", 0.1667, 0.1667, 0.1649], ["Ga", 0.3333, 0.5, 0.1649], ["Ga", 0.5, 0.8333, 0.1649], ["Ga", 0.5, 0.3333, 0.1649], ["Ga", 0.6667, 0.6667, 0.1649], ["Ga", 0.8333, 1.0, 0.1649], ["Ga", 0.6667, 0.1667, 0.1649], ["Ga", 0.8333, 0.5, 0.1649], ["Ga", 0.0, 0.8333, 0.1649], ["Ga", 1.0, 0.3333, 0.1649], ["N", 0.0, 0.5, 0.1784], ["N", 0.1667, 0.8333, 0.1784], ["N", 0.0, 0.0, 0.1784], ["N", 0.1667, 0.3333, 0.1784], ["N", 0.3333, 0.6667, 0.1784], ["N", 0.3333, 0.1667, 0.1784], ["N", 0.5, 0.5, 0.1784], ["N", 0.6667, 0.8333, 0.1784], ["N", 0.5, 0.0, 0.1784], ["N", 0.6667, 0.3333, 0.1784], ["N", 0.8333, 0.6667, 0.1784], ["N", 0.8333, 0.1667, 0.1784], ["Ga", 0.0, 0.5, 0.2199], ["Ga", 0.1667, 0.8333, 0.2199], ["Ga", 0.0, 0.0, 0.2199], ["Ga", 0.1667, 0.3333, 0.2199], ["Ga", 0.3333, 0.6667, 0.2199], ["Ga", 0.3333, 0.1667, 0.2199], ["Ga", 0.5, 0.5, 0.2199], ["Ga", 0.6667, 0.8333, 0.2199], ["Ga", 0.5, 0.0, 0.2199], ["Ga", 0.6667, 0.3333, 0.2199], ["Ga", 0.8333, 0.6667, 0.2199], ["Ga", 0.8333, 0.1667, 0.2199], ["N", 0.1667, 0.6667, 0.2334], ["N", 0.3333, 1.0, 0.2334], ["N", 0.1667, 0.1667, 0.2334], ["N", 0.3333, 0.5, 0.2334], ["N", 0.5, 0.8333, 0.2334], ["N", 0.5, 0.3333, 0.2334], ["N", 0.6667, 0.6667, 0.2334], ["N", 0.8333, 1.0, 0.2334], ["N", 0.6667, 0.1667, 0.2334], ["N", 0.8333, 0.5, 0.2334], ["N", 0.0, 0.8333, 0.2334], ["N", 1.0, 0.3333, 0.2334], ["H", 0.3333, 1.0, 0.255], ["H", 0.1667, 0.1667, 0.255], ["H", 0.3333, 0.5, 0.255], ["H", 0.5, 0.8333, 0.255], ["H", 0.6667, 0.6667, 0.255], ["H", 0.6667, 0.1667, 0.255], ["H", 0.8333, 0.5, 0.255], ["H", 0.0, 0.8333, 0.255], ["H", 1.0, 0.3333, 0.255], ["O", 0.1587, 0.9729, 0.8028], ["O", 0.2695, 0.3506, 0.813], ["O", 0.6685, 0.8239, 0.9598], ["O", 0.011, 0.0098, 0.6342], ["O", 0.0108, 0.8708, 0.6873], ["O", 0.2338, 0.912, 0.8568], ["O", 0.0544, 0.6081, 0.7468], ["O", 0.4993, 0.9911, 0.9616], ["O", 0.525, 0.1412, 0.9046], ["Sc", 0.5605, 0.8025, 0.8777], ["La", 0.2747, 0.1687, 0.8447], ["O", 0.2367, 0.5867, 0.6832], ["Sc", 0.4792, 0.4934, 0.8165], ["O", 0.7466, 0.2611, 0.79], ["O", 0.9711, 0.1664, 0.7898], ["La", 0.1856, 0.187, 0.9299], ["O", 0.3475, 0.065, 0.6836], ["Sc", 0.6152, 0.1151, 0.8219], ["Sc", 0.1508, 0.6693, 0.6538], ["O", 0.0046, 0.5158, 0.6316], ["O", 0.3086, 0.6639, 0.6312], ["O", 0.9756, 0.1077, 0.9109], ["La", 0.3693, 0.2875, 0.7058], ["Sc", 0.7858, 0.1128, 0.7692], ["Sc", 0.0331, 0.0194, 0.7176], ["O", 0.8191, 0.6448, 0.9589], ["O", 0.4295, 0.1776, 0.7404], ["O", 0.4389, 0.0779, 0.7912], ["O", 0.1416, 0.1534, 0.6852], ["Sc", 0.8508, 0.4897, 0.9417], ["O", 0.7526, 0.2257, 0.8505], ["Sc", 0.8106, 0.1481, 0.7088], ["O", 0.2365, 0.4883, 0.7385], ["Sc", 0.6553, 0.9758, 0.6562], ["Sc", 0.9912, 0.7308, 0.7214], ["O", 0.5579, 0.8463, 0.6956], ["O", 0.6305, 0.6881, 0.7986], ["O", 0.9995, 0.006, 0.9609], ["Sc", 0.407, 0.6495, 0.7118], ["O", 0.1903, 0.3464, 0.9628], ["O", 0.7548, 0.4661, 0.7548], ["O", 0.1576, 0.3322, 0.6331], ["Sc", 0.6074, 0.5313, 0.6607], ["O", 0.5286, 0.4115, 0.7828], ["O", 0.3516, 0.6913, 0.9617], ["Sc", 0.1143, 0.3111, 0.7615], ["O", 0.5041, 0.9184, 0.8462], ["O", 0.6777, 0.3344, 0.9614], ["O", 0.6782, 0.978, 0.7993], ["Sc", 0.6505, 0.632, 0.9377], ["O", 0.6923, 0.8442, 0.6329], ["La", 0.655, 0.3409, 0.8757], ["O", 0.3477, 0.7663, 0.736], ["O", 0.8517, 0.0202, 0.7361], ["Sc", 0.0809, 0.3186, 0.8223], ["O", 0.9431, 0.3092, 0.7421], ["Sc", 0.5322, 0.7942, 0.8168], ["Sc", 0.1773, 0.0082, 0.6583], ["Sc", 0.8495, 0.8292, 0.6554], ["O", 0.8327, 0.1601, 0.634], ["O", 0.3261, 0.2613, 0.8887], ["O", 0.8397, 0.0065, 0.6812], ["O", 0.3333, 0.1522, 0.6325], ["Sc", 0.501, 0.1646, 0.6534], ["O", 0.5143, 0.4132, 0.8495], ["Sc", 0.445, 0.4773, 0.8849], ["O", 0.6798, 0.952, 0.9084], ["O", 0.8932, 0.4709, 0.9018], ["O", 0.3896, 0.8112, 0.8996], ["O", 0.7343, 0.8879, 0.8502], ["Sc", 0.586, 0.2739, 0.7682], ["O", 0.2562, 0.4513, 0.9068], ["Sc", 0.9072, 0.4343, 0.7688], ["O", 0.465, 0.6329, 0.85], ["Sc", 0.301, 0.9158, 0.8169], ["O", 0.1419, 0.9216, 0.7371], ["O", 0.7204, 0.7006, 0.6846], ["O", 0.0888, 0.4532, 0.7893], ["Sc", 0.002, 0.1778, 0.6565], ["O", 0.664, 0.124, 0.7392], ["La", 0.86, 0.1213, 0.8741], ["O", 0.4752, 0.507, 0.6299], ["La", 0.8893, 0.9409, 0.8129], ["O", 0.0168, 0.5247, 0.9609], ["La", 0.1268, 0.5489, 0.89], ["O", 0.3459, 0.1547, 0.9608], ["O", 0.7981, 0.6464, 0.6347], ["Sc", 0.0785, 0.486, 0.711], ["O", 0.1733, 0.1779, 0.7457], ["Sc", 0.2346, 0.6416, 0.7666], ["O", 0.6512, 0.3219, 0.6293], ["O", 0.6594, 0.1385, 0.6811], ["La", 0.4538, 0.9876, 0.7174], ["Sc", 0.669, 0.6005, 0.7624], ["O", 0.578, 0.3559, 0.6795], ["O", 0.4769, 0.142, 0.8464], ["Sc", 0.7167, 0.818, 0.7154], ["Sc", 0.3329, 0.5215, 0.9447], ["O", 0.9992, 0.5943, 0.6898], ["O", 0.1607, 0.8386, 0.6351], ["O", 0.9683, 0.3088, 0.6861], ["O", 0.6184, 0.4958, 0.9065], ["Sc", 0.4122, 0.9791, 0.8768], ["O", 0.0286, 0.121, 0.842], ["O", 0.5145, 0.0046, 0.6333], ["O", 0.0568, 0.388, 0.8586], ["O", 0.8214, 0.1555, 0.9614], ["O", 0.5148, 0.6644, 0.9132], ["Sc", 0.8359, 0.0126, 0.9419], ["Sc", 0.2526, 0.0656, 0.7656], ["Sc", 0.3145, 0.5058, 0.6506], ["O", 0.4273, 0.5036, 0.6846], ["O", 0.4928, 0.5055, 0.962], ["O", 0.3384, 0.7615, 0.8007], ["Sc", 0.5064, 0.8453, 0.936], ["La", 0.8212, 0.3884, 0.6622], ["O", 0.8437, 0.7594, 0.7404], ["Sc", 0.5169, 0.164, 0.9448], ["O", 0.561, 0.6534, 0.7366]]}, "definitions": "The barrier for holes is the channel's valence edge less the insulator's, and that for electrons is the insulator's conduction edge less the channel's. By our own rule, the glass's valence edge passes over one filled level for every 20 anions, which in oxides usually puts it 0.2 to 0.7 eV under the highest, and with nitrogen can put it further. Its conduction edge passes over up to as many empty levels that are spread over fewer than ten atoms.", "run_times": ["r²SCAN and HSE06 on the channel's crystal (4 atoms): 11 s on 16 vCPUs (Intel Xeon).", "melt, quench and vibrations of the glass with PET-MAD, 6 runs (100 atoms): 1,776 to 2,108 s each on 4 vCPUs (AMD EPYC).", "r²SCAN relaxation of the glass in the DFT code, 6 runs (100 atoms): 140 to 471 s each on 16 vCPUs (AMD EPYC, Intel Xeon).", "levels of the glass in the DFT code, once with HSE06 and twice with dielectric-dependent PBE0, 6 runs (100 atoms): 252 to 599 s each on 16 vCPUs (AMD EPYC, Intel Xeon).", "melt and quench of the insulator on the channel with PET-MAD, 10 runs (287 atoms): 689 to 2,045 s each on 16 vCPUs (AMD EPYC, Intel Xeon).", "r²SCAN relaxation of the stack in the DFT code, 10 runs (377 atoms): 352 to 1,118 s each on 16 vCPUs (AMD EPYC, Intel Xeon)."]}